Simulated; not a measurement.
{"formula": "CmCu2P2", "space_group": "P-3m1", "property": "electric field gradients and quadrupole couplings", "method": {"name": "r²SCAN", "program": "dft", "known_error": "In our tests on 74 crystals, none a known magnet or with a U, 83 quadrupole couplings lay typically 10% from the measured ones, but small ones can be far off, and in four salts with nearly degenerate d orbitals Fe's Mössbauer splittings were mostly 1.6 to 3 times too large."}, "notes": ["The gradients are for atoms at rest. Vzz is the tensor's principal value of largest size. A coupling is the size of eQVzz/h, for the isotope's tabulated quadrupole moment Q (Stone, IAEA, INDC(NDS)-0833, 2021).", "Spin–orbit coupling is left out, which can move the gradients at and beside Cm. In our tests it moved some heavy elements' by next to nothing, and Bi's in Bi₂Se₃ by over half.", "The gradients are those of the magnetic state, whose order, uneven filling of the orbitals or slight distortion can give a site a gradient or an asymmetry that the structure's symmetry forbids. Where it makes a site's atoms differ, the largest is given. An NQR line leaves out the hyperfine field of that order, which would split it.", "The remaining notes are on the crystal's structure and ground state.", "Nearly all the compounds of Cm from which the hull is built are copies of like elements' compounds, so a missing competing phase is likelier than usual.", "r²SCAN can choose the wrong magnetic order in a metal."], "caution": "Some of these results are doubtful; see the notes after them.", "values": {"sites": {"Cm": {"Vzz_1e21_V_per_m2": null}, "Cu": {"Vzz_1e21_V_per_m2": 1.07, "asymmetry": 0.0, "Vzz_axis": "along c (towards a neighbouring P)", "isotope": "63Cu", "quadrupole_coupling_size_MHz": 5.72, "highest_NQR_line_MHz": 2.86}, "P": {"Vzz_1e21_V_per_m2": -0.43, "asymmetry": 0.0}}}, "structure": {"cell": {"a": 3.912, "c": 6.48}, "sites": [["Cm", "1a", 0, 0, 0], ["Cu", "2d", "1/3", "2/3", 0.369], ["P", "2d", "1/3", "2/3", 0.7321]], "relaxed_in": "r²SCAN", "starting_structure": "a guess, made by putting other elements into another crystal's structure, with its cell estimated from like compounds, by learned potentials and a fit to DFT's volumes"}, "ground_state": {"method": "r²SCAN", "program": "dft", "energy_above_hull_meV_per_atom": 0, "magnetic_order": "ferromagnetic"}, "notes_on_the_results": {"notes": ["In 10²¹ V/m², Vzz comes out as −1.62 (asymmetry 0.00) at Cm. That isn't given as a value, since the f shell may be partly filled, and this calculation can't be relied on for which of its orbitals are filled.", "By Löwdin's projections, Cu's d orbitals hold 9.67 electrons, and dxy + dx²−y² − (dxz + dyz)/2 − dz² is +0.02, with z along the axis of Vzz. These counts move charge from anions to cations, so they compare only between sites with like neighbours, and to about 0.03 electron. A positive imbalance makes Vzz more positive, but uneven p orbitals, which aren't counted, often outweigh it.", "At P, a coarser mesh of k-points may change the gradient by up to a quarter, or by 0.04 × 10²¹ V/m² where it is small."]}, "run_times": {"this_property": ["r²SCAN single point with electric field gradients, 2 runs (5 atoms, spin-polarised): 37 s (2,560 k-points) and 90 s (5,616 k-points) on 16 vCPUs (Intel Xeon).", "r²SCAN single point (5 atoms, 1,536 k-points, spin-polarised): 1.9 min on 4 vCPUs (Intel Xeon).", "Together these used 42 vCPU-minutes."]}}